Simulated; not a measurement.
{"material": "rutile TiO₂ with 1 Hf for Ti in 8 formula units, as a (001) film at +2% biaxial strain", "wanted": "its permittivity, soft modes and gap, as a capacitor's dielectric", "series": ["rutile TiO₂ with 1 M for Ti in 8 formula units, as a (001) film at +2% biaxial strain: M changes", "rutile TiO₂ with 1 Hf for Ti in 8 formula units, as a (hkl) film at +2% biaxial strain: the film's plane changes", "rutile TiO₂ with 1 Hf for Ti in 8 formula units, as a (001) film under biaxial strain: the strain changes"], "method": "Plane-wave PAW DFT in VASP 6.6.1 (a patched build, r10), at 0 K and without spin, in a neutral periodic cell, Ti₇HfO₁₆. It has a cutoff of 600 eV, mostly the GW potentials, a correction for Pulay stress, and 16 k-points, moved a quarter of a step off Γ. The learned potential PET-MAD searched for distortions from 33 shaken starts, and PBEsol relaxed its lowest 2 minima and went on from the lowest. Each functional relaxed the atoms and the lattice itself, and went on downhill wherever a vibration at Γ was unstable, alone or with a strain, whose stiffness was taken from the learned potential. So only distortions with this cell's period were tried. The film is a bulk cell with no surfaces, which can stretch and shear out of its plane. Its strain is counted from the stress-free cell's lattice in the same functional, with the shear that its dopants' order gives it, and is positive in tension. Force constants are by central differences: along all 69 directions in PBEsol, and along the soft and polar ones (11 in r²SCAN+rVV10 and 14 in the LDA) in the others, with PBEsol's between the rest. Optical permittivities and Born charges are by perturbation theory, which VASP doesn't have for meta-GGAs. So each permittivity that is labelled r²SCAN+rVV10 has that functional's structure and forces, but PBEsol's optical part and Born charges on that structure. For fields of 1 MV/cm, the atoms are relaxed at fixed strain under the field's forces on their zero-field Born charges, with the symmetry that the field leaves. Gaps are on a finer mesh through Γ. A hybrid's is for the r²SCAN+rVV10 structure, as PBEsol's gap there plus the hybrid's change from it on a coarse mesh. The dielectric-dependent hybrid is PBE0 with its share of exact exchange set to 1 over PBEsol's mean optical permittivity there.", "definitions": "Permittivities are relative and at fixed strain, for one domain with classical ions at 0 K, and have no part from moving walls, hopping defects or carriers. a, b and c are the conventional axes of the ideal rutile structure, as this cell deforms them. Where it shears them, values along a, b and c are along the three perpendicular directions that lie nearest to them. A mean is a third of the trace. A numerical range is for every force constant being 0.1 eV/Å² stiffer or softer, and a permittivity is given as over a value where a direction that carries a dipole is too flat to resolve. The permittivity between two fields is the change in electric displacement over the change in field, each applied to the relaxed cell. An axis's soft mode is the lowest transverse vibration that gives at least a tenth of the ions' permittivity along it, or else the one that gives most. Where several give about a tenth, a slight change in the forces can change which that is. Even with no strain, a film's plane can split equal vibrations, and so their share. A negative frequency is an imaginary one. A polar distortion is one that allows a polarisation which the ions on their ideal sites wouldn't, and may be only a dopant's off-centring. Shifts are from the nearest ideal sites, less the anions' mean shift. Their polarisation has no part from the electrons, and includes that of the atoms that move around a dopant or vacancy, which isn't ferroelectricity. Space groups hold within 0.012 Å, and coordinations are Hoppe's effective ones. A cell's framework is the bonds of the cations on Ti's sites, up to 1.3 times each one's mean length. The cell counts as its phase while it keeps most of the ideal framework's bonds, gains few others, and keeps roughly its shape, so it may be tilted, distorted, or rebuilt around a dopant.", "known_errors": ["Against measurements, where the first method is judged by marks that were set beforehand. In these checks alone, a cell with any polar distortion counts as having a 1/ε of 0, since none of the measured crystals is ferroelectric.", "1/ε of rutile, anatase, SnO₂ and GeO₂ at room temperature, in r²SCAN+rVV10, PBEsol and the LDA: 7 values are off by a mean 27%, 31% and 21%, or with signs −23%, −31% and −19% (mark 20%). That misses.", "1/ε of rutile, titanates and BaZrO₃ under 50 K, in r²SCAN+rVV10, PBEsol and the LDA: 6 values are off by a mean 32%, 49% and 31%, or with signs −27%, −49% and −2.7% (mark 20%). That misses.", "1/ε between undoped oxides or their axes, in r²SCAN+rVV10, PBEsol and the LDA: 20 changes are off by 23%, 24% and 26% of their mean size (mark 50%); the sign is right in 20, 20 and 20 of 20 (mark 80%). That passes. Scored again afterwards, with each polar cell's own permittivity: 20 changes are off by 24%, 26% and 26% of their mean size; the sign is right in 20, 19 and 20 of 20.", "1/ε with doping or alloying, in rutile, perovskites and MgO, where Al in rutile has only a sign, in r²SCAN+rVV10, PBEsol and the LDA: 7 changes are off by 132%, 122% and 136% of their mean size (mark 50%); the sign is right in 8, 5 and 7 of 10 (mark 80%). That misses. Scored again afterwards, with each polar cell's own permittivity: 7 changes are off by 62%, 72% and 63% of their mean size; the sign is right in 8, 6 and 7 of 10.", "Anatase's soft mode under strain, with no measurement on strained rutile, in r²SCAN+rVV10, PBEsol and the LDA: 3 changes are off by 113%, 121% and 62% of their mean size (mark 50%); the sign is right in 3, 3 and 3 of 3 (mark 100%). That misses.", "SrTiO₃'s permittivity between ±1 MV/cm at room temperature, from a fit that is probably extrapolated, and which of two directions in rutile a field lowers more, in r²SCAN+rVV10, PBEsol and the LDA: 1 value is off by 39%, 54% and 17%, or with signs 39%, 54% and 17% (mark 30%); the sign is right in 1, 1 and 1 of 1 (mark 100%). That misses.", "Undoped oxides' soft modes at room temperature, in r²SCAN+rVV10, PBEsol and the LDA: 11 values are off by a mean 17%, 27% and 15%, or with signs −14%, −27% and −9% (mark 15%). That misses.", "Lattice constants from rutile to RuO₂, IrO₂ and SnO₂, in r²SCAN+rVV10, PBEsol and the LDA: 6 changes are off by 10%, 17% and 16% of their mean size (mark 20%); the sign is right in 6, 6 and 6 of 6 (mark 100%). That passes.", "Undoped oxides' lattice constants at room temperature, in r²SCAN+rVV10, PBEsol and the LDA: 12 values are off by a mean 0.2%, 0.3% and 1.2%, or with signs −0.2%, −0.3% and −1.2% (mark 0.5%). That passes.", "Undoped oxides' optical permittivity, which for the first method is PBEsol's on its structure, in r²SCAN+rVV10, PBEsol and the LDA: 7 values are off by a mean 15%, 16% and 15%, or with signs 15%, 16% and 15% (mark 10%). That misses.", "Undoped oxides' gaps, mostly optical ones, in HSE06, the dielectric-dependent hybrid, r²SCAN+rVV10, PBEsol and the LDA: 18 values are off by a mean 8%, 6%, 29%, 42% and 40%, or with signs −2.6%, 3.0%, −29%, −42% and −40% (mark 10%); 11 changes are off by 38%, 20%, 38%, 48% and 43% of their mean size (mark 50%); the sign is right in 10, 11, 10, 9 and 10 of 11 (mark 80%). That passes.", "Undoped rutile TiO₂ is much too soft here. Its permittivity in r²SCAN+rVV10 is about 270 along a and 440 along c, against a measured 90 and 167 at room temperature, and 115 and 251 at 4 K (Samara and Peercy). So it probably turns polar too readily with strain or dopants. In PBEsol even the stress-free crystal distorts, by its vibration at (½, ½, ¼), which the real one doesn't.", "A ferroelectric cell's permittivity is that of one frozen domain. So a dopant or strain that makes it more polar can lower it here, and yet raise it at room temperature, by bringing the Curie point nearer. No such permittivity has a check against measurements.", "A finer k-mesh moved a soft mode's force constant by up to 0.1 eV/Å² in rutile, anatase and SrTiO₃, which is about 3% of a permittivity of 100, and 30% of one of 1,000. Equivalent axes can differ by as much. Four cases were repeated whole on finer meshes, which moved their gaps by under 1%.", "In the first 63 repeats in Quantum ESPRESSO, with other potentials, PBEsol's 1/ε differed by a median 3%. Soft crystals differed more: KTaO₃'s permittivity was about 330 here and 2,500 there, and BaO's 109 and 75.", "A doped cell is one arrangement, and not an average over them. So the arrangement, and the cell's shape, can decide the sign of a change, and of a trend with the share.", "The learned potential slightly favours polar forms. Of the first 135 cells that were searched again from another seed, two ended lower, by 1 and 4 meV per formula unit. "], "doubts": ["Some of these results are doubtful; see the notes after them."], "gap_eV": {"HSE06": 3.62, "dielectric-dependent hybrid": 3.37}, "dielectric-dependent_hybrid's_share_of_exact_exchange": 0.144, "space_group": {"r²SCAN+rVV10": "C2, with a polar distortion", "PBEsol": "P1, with a polar distortion", "LDA": "C2, with a polar distortion"}, "changes": {"from": "rutile TiO₂ with 1 Hf for Ti in 8 formula units, as a (001) film at 0% biaxial strain", "1000 over the static permittivity normal to the film": {"methods_agree_on_the_sign": "too close to tell"}, "the permittivity between fields of ±1 MV/cm normal to the film": {"methods_agree_on_the_sign": "too close to tell"}, "the gap, in eV": {"HSE06": 0.08, "dielectric-dependent hybrid": 0.14, "methods_agree_on_the_sign": "yes"}}, "notes_on_the_results": {"doubts": ["The functionals differ more than twofold on the polarisation of its ions' shifts, so their static permittivities are for different states.", "In r²SCAN+rVV10, PBEsol and the LDA the cell is polar, so its permittivity may be a frozen ferroelectric's, and far from that at room temperature."]}, "run_times": ["a search with the learned potential PET-MAD, 2 runs (24 atoms): 94 to 98 s each on 16 vCPUs (AMD EPYC).", "PBEsol relaxation in VASP, 6 runs (24 atoms): 155 to 840 s each on 16 vCPUs (AMD EPYC, Intel Xeon).", "PBEsol forces on displaced atoms in VASP, 22 runs (24 atoms): 651 to 1,468 s each on 16 vCPUs (AMD EPYC, Intel Xeon).", "r²SCAN+rVV10 relaxation in VASP, 3 runs (24 atoms): 1,009 to 1,519 s each on 16 vCPUs (AMD EPYC, Intel Xeon).", "PBEsol permittivity and Born charges by perturbation theory in VASP, 3 runs (24 atoms): 921 to 1,357 s each on 16 vCPUs (AMD EPYC).", "r²SCAN+rVV10 forces on displaced atoms in VASP, 9 runs (24 atoms): 422 to 1,174 s each on 16 vCPUs (AMD EPYC, Intel Xeon).", "r²SCAN+rVV10 relaxation under constant forces in VASP, 3 runs (24 atoms): 764 to 1,349 s each on 16 vCPUs (AMD EPYC).", "r²SCAN+rVV10 levels on a fine mesh in VASP (24 atoms): 791 s on 16 vCPUs (AMD EPYC).", "PBEsol relaxation under constant forces in VASP, 2 runs (24 atoms): 701 to 968 s each on 16 vCPUs (AMD EPYC, Intel Xeon).", "PBEsol levels on a fine mesh in VASP, 3 runs (24 atoms): 166 to 321 s each on 16 vCPUs (AMD EPYC, Intel Xeon).", "LDA relaxation in VASP, 2 runs (24 atoms): 314 to 850 s each on 16 vCPUs (AMD EPYC, Intel Xeon).", "LDA forces on displaced atoms in VASP, 5 runs (24 atoms): 283 to 1,189 s each on 16 vCPUs (AMD EPYC, Intel Xeon).", "LDA permittivity and Born charges by perturbation theory in VASP (24 atoms): 1,101 s on 16 vCPUs (AMD EPYC).", "LDA relaxation under constant forces in VASP (24 atoms): 666 s on 16 vCPUs (AMD EPYC).", "LDA levels on a fine mesh in VASP (24 atoms): 204 s on 16 vCPUs (Intel Xeon).", "HSE06 single point in VASP, 2 runs (24 atoms): 901 to 934 s each on 32 vCPUs (AMD EPYC).", "dielectric-dependent hybrid single point in VASP (24 atoms): 766 s on 32 vCPUs (AMD EPYC)."]}